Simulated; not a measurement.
{"formula": "Ba6AlSb2", "space_group": "P-62m", "property": "Mössbauer parameters", "of": {"nucleus": "121Sb"}, "method": {"name": "r²SCAN+rVV10", "program": "dft", "known_error": "In our tests its isomer shifts missed 16 measured ones by 0.5 mm/s on average, and its quadrupole couplings missed 83 measured ones of various elements, three of them Sb's, by 10% in the median."}, "notes": ["The parameters are for atoms at rest. Velocities are for the γ ray of 37.13 keV. The coupling is eQVzz, for the ground level's tabulated quadrupole moment Q of −543 mb (Stone, IAEA, INDC(NDS)-0833, 2021).", "The hyperfine field rests on the calculated magnetic order, leaves out its orbital and dipolar parts, and isn't given as a value. At Sb in Pd₂MnSb it was 15% too large (Phys. Rev. C 13, OSTI 7362589).", "The isomer shift is against InSb, from the density at the nucleus by a straight line that is fitted to the measured shifts of 16 sites. In our tests that line put InSb itself at +0.47 mm/s, and not at zero. How well it ranks similar crystals hasn't been tested.", "Spin–orbit coupling is left out, which can move the gradients at and beside Sb. In our tests it moved some heavy elements' by next to nothing, and Bi's in Bi₂Se₃ by over half.", "The gradients are those of the magnetic state, whose order, uneven filling of the orbitals or slight distortion can give a site a gradient or an asymmetry that the structure's symmetry forbids."], "caution": "The crystal's structure or ground state is in some doubt; see the notes after the results.", "structure": {"cell": {"a": 9.116, "c": 5.307}, "sites": [["Ba", "3f", 0.4222, 0, 0], ["Ba", "3g", 0.7451, 0, 0.5], ["Al", "1a", 0, 0, 0], ["Sb", "2d", "1/3", "2/3", 0.5]], "relaxed_in": "r²SCAN+rVV10", "starting_structure": "a calculated one from the Alexandria database"}, "values": {"sites": {"Sb": {"isomer_shift_mm_per_s": 1.12, "quadrupole_coupling_mm_per_s": -1.5, "Vzz_1e21_V_per_m2": 3.42, "asymmetry": 0, "Vzz_axis": "along c", "contact_hyperfine_field_T": null}}}, "ground_state": {"method": "r²SCAN+rVV10", "program": "dft", "energy_above_hull_meV_per_atom": 28, "magnetic_order": "ferromagnetic", "kind_of_order_is_decided_in_this_method": false}, "notes_on_the_results": {"notes": ["At Sb the calculation gives a contact hyperfine field of −0.3 T, counted as positive along the crystal's net spin moment.", "By Löwdin's projections, Sb's valence shell holds 1.53 s and 3.94 p electrons, of which the p orbital along the axis of Vzz holds 1.33 electrons, and the two across it 1.31 each on average. These counts move charge from anions to cations, so they compare only between sites with like neighbours, and to about 0.03 electron. In our tests an imbalance of under 0.2 electron followed the gradient poorly. In a few test crystals an s electron was worth about −19 mm/s of shift, and a p electron +1.", "The remaining notes are on the crystal's structure and ground state.", "The magnetic order is undecided, since no order with opposed spins was tried. DFT often gives a metal weak moments that the real one lacks, so this one's may not be real."]}, "run_times": {"this_property": ["r²SCAN+rVV10 single point with electric field gradients, 2 runs (9 atoms, spin-polarised): 68 s (588 k-points) and 2.2 min (1,296 k-points) on 16 vCPUs (AMD EPYC).", "r²SCAN+rVV10 single point (9 atoms, 360 k-points, spin-polarised): 66 s on 16 vCPUs (AMD EPYC).", "Together these used 71 vCPU-minutes."]}}